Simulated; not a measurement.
{"formula": "V3O3(PO4)", "space_group": "R3m", "property": "magnetic ground state among collinear orders", "method": {"name": "r²SCAN+U (U = 1 eV on V)", "program": "dft", "known_error": "On oxides and halides with a U in our tests, it told rightly whether a magnet has a net moment or is an antiferromagnet in 158 of 184, missed measured ordered moments by 0.3 μB on average, and gave an order to 10 of 11 that really have none. Its competing phases and elements may have used one too. Put on one zero, their energies agreed within 0.13 meV per atom in nine of ten, but about one magnetic run in fifty ended in another state."}, "notes": ["The moments are spins alone, and a site's is that within a sphere whose radius is about 0.4 of its atom's shortest bond.", "A label such as O2 counts that element's sites, in the structure's order.", "In our tests on oxides, the gap in r²SCAN with a U missed measured ones by 0.5 eV on average, and was about as often too wide as too narrow."], "caution": "Some of these results are doubtful; see the notes after them.", "structure": {"cell": {"a": 8.012, "c": 6.942}, "sites": [["V", "9b", 0.1278, 0.8722, 0], ["P", "3a", 0, 0, 0.5945], ["O", "3a", 0, 0, 0.8233], ["O", "9b", 0.2098, 0.7902, 0.7733], ["O", "9b", 0.2278, 0.7722, 0.2019]], "relaxed_in": "r²SCAN+U (U = 1 eV on V)", "starting_structure": "a calculated one from the Open Quantum Materials Database"}, "values": {"magnetic_order": "ferromagnetic", "kind_of_order_is_decided_in_this_method": true, "net_moment_μB_per_formula_unit": 6.0, "magnetisation_T": 0.54, "site_moments_μB": {"V": 1.52, "O2": -0.06}, "list_of_orders": [{"order": "parallel spins", "energy_meV_per_magnetic_atom": 0}, {"order": "spins opposed in none of the V–V pairs at 3.07 Å, 1/3 at 3.40 Å and 2/3 at 4.94 Å", "energy_meV_per_magnetic_atom": 9.3}, {"order": "spins opposed in none of the V–V pairs at 3.07 Å, half at 3.40 Å and none at 4.94 Å", "energy_meV_per_magnetic_atom": 16.0}, {"order": "spins opposed in none of the V–V pairs at 3.07 Å, 2/3 at 3.40 Å and 2/3 at 4.94 Å", "energy_meV_per_magnetic_atom": 20}]}, "ground_state": {"method": "r²SCAN+U", "program": "dft", "energy_above_hull_meV_per_atom": 20}, "notes_on_the_results": {"notes": ["By their coarse meshes of k-points, the list's energies can be several meV off.", "This is the lowest state found from 11 collinear starts. The list's distances and energies, per V, are from rougher runs with fewer k-points, on the structure relaxed from parallel spins. With the two compared states relaxed and with the full k-points, the best other state lies 9.0 meV per V higher. The list leaves out further states, from +22 up.", "The electrons with a U may settle in several states, and this is the lowest that a search found in this cell."]}}